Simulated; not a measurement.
{"formula": "Hf2CrRh", "space_group": "P4/mmm", "property": "magnetic moments under pressure", "method": {"name": "r²SCAN, from cells of slightly less and more volume with the shape and atoms relaxed, at 0 K", "program": "dft", "known_error": "In our tests of r²SCAN on three strongly magnetic metals, the net moment's fall with pressure was within 12% of the measured one in two of them, but three times too small in YFe₂, and in 29 crystals whose d ln m/d ln V was 1 or more, another meta-GGA found no magnetic order in half, and typically differed by a factor of two in the rest."}, "notes": ["The values leave out spin–orbit coupling.", "The remaining notes are on the crystal's structure and ground state.", "r²SCAN puts the magnetic metals Cr, Fe and Co too low in energy beside many of their compounds, so one that has been made can seem unstable, most of all where that element is among its competing phases.", "r²SCAN can give a metal moments that are too large, or that the real one lacks, and can choose the wrong order."], "caution": "The crystal's structure or ground state is in some doubt; see the notes after the results.", "structure": {"cell": {"a": 3.222, "c": 6.516}, "sites": [["Hf", "2g", 0, 0, 0.2473], ["Cr", "1c", 0.5, 0.5, 0], ["Rh", "1d", 0.5, 0.5, 0.5]], "relaxed_in": "r²SCAN", "starting_structure": "a calculated one from the Alexandria database"}, "values": {"log_moment_slope_with_log_volume": 2.27, "hydrostatic_bulk_modulus_GPa": 160}, "ground_state": {"method": "r²SCAN", "program": "dft", "energy_above_hull_meV_per_atom": 45, "magnetic_order": "ferromagnetic", "kind_of_order_is_decided_in_this_method": false}, "notes_on_the_results": {"notes": ["With 2% less and more volume (steps of 0.02 in ln V), and the shape and atoms relaxed, in the same magnetic order, the pressure changes by +3.35 and −3.06 GPa, which is a bulk modulus of 160 GPa. Each 1% of volume changes a by 0.34% and c by 0.32%.", "The integral of the spin density's size, which is 0.62 μB per atom, changes by −4.45% when squeezed and by +4.62% when stretched, so d ln m/d ln V is 2.27. The net moment changes by −0.030 and +0.033 μB per formula unit.", "The remaining notes are on the crystal's structure and ground state.", "The magnetic order is undecided, since the lowest states are too close to rank with confidence."]}, "run_times": {"this_property": ["r²SCAN relaxation in a fixed cell, 5 runs (4 atoms, 3,150 k-points, spin-polarised): from 19 s (1 step) to 72 s (3 steps) on 16 vCPUs (Intel Xeon), summing to 3.0 min."]}}